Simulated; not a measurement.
{"formula": "Bi4As3S", "space_group": "Pm", "property": "relaxed structure and formation energy", "method": {"name": "r²SCAN+rVV10", "program": "dft", "known_error": "On compounds with a large volume per atom in our tests, it missed measured formation enthalpies by 0.06 eV per atom and volumes by 1.7% on average. Its competing phases and elements may have used any of our builds. Put on one zero, their energies agreed within 0.13 meV per atom in nine of ten, but about one magnetic run in fifty ended in another state."}, "notes": ["A learned potential took the relaxation's first steps, and DFT finished it. No distortion of lower symmetry was looked for, except any that an order of spins or orbitals brings, so the crystal may be unstable against one.", "The hull is built from a list of measured and predicted phases of these elements, in the same method. Most of those were relaxed by a learned potential and then loosely by DFT, which in a few left the potential's cell as it was.", "Without spin–orbit coupling, which lowers free atoms of Tl, Pb, Bi and Po, the cohesive energy is too high.", "The states at the Fermi level are averaged over about 0.1 eV.", "A label such as Bi1 counts that element's sites, in the structure's order.", "The formation energy is relative to rhombohedral Bi, grey As and orthorhombic S₈.", "Our list of phases has no other structure of this formula, so none was compared."], "structure": {"cell": {"a": 7.36, "b": 4.334, "c": 7.211, "beta": 110.33}, "sites": [["Bi", "1a", 0, 0, 0], ["Bi", "1a", 0.4951, 0, 0.4957], ["Bi", "1b", 0.0046, 0.5, 0.5115], ["Bi", "1b", 0.5029, 0.5, 0.012], ["As", "1a", 0.214, 0, 0.7456], ["As", "1a", 0.7135, 0, 0.2454], ["As", "1b", 0.2118, 0.5, 0.2425], ["S", "1b", 0.6937, 0.5, 0.736]], "relaxed_in": "r²SCAN+rVV10", "before_relaxation": {"source": "a calculated one from the Alexandria database", "space_group": "Pm", "cell": {"a": 7.455, "b": 4.203, "c": 7.544, "beta": 108.44}, "sites": [["Bi", "1a", 0, 0, 0], ["Bi", "1a", 0.4951, 0, 0.4943], ["Bi", "1b", 0.0062, 0.5, 0.5116], ["Bi", "1b", 0.5055, 0.5, 0.0111], ["As", "1a", 0.2124, 0, 0.7449], ["As", "1a", 0.7121, 0, 0.2441], ["As", "1b", 0.212, 0.5, 0.241], ["S", "1b", 0.6923, 0.5, 0.7327]]}}, "values": {"formation_energy_eV_per_atom": -0.056, "energy_above_hull_meV_per_atom": 73, "cohesive_energy_eV_per_atom": 2.86, "band_gap_eV": 0.0, "states_at_fermi_level_per_eV_per_atom": 0.37, "unenhanced_sommerfeld_coefficient_mJ_per_K2_per_mol_of_atoms": 0.87, "density_g_per_cm3": 8.41, "volume_Å3_per_atom": 26.96, "magnetic_order": "none", "formation_energy_with_spin_orbit_eV_per_atom": -0.015, "band_gap_with_spin_orbit_eV": 0.0, "states_at_fermi_level_with_spin_orbit_per_eV_per_atom": 0.33, "dimensions_of_bonding": 3, "is_polar": true, "nearest_neighbours_Å": {"Bi–As": 2.8, "Bi–S": 2.81}, "neighbours": {"Bi1": "4 As (1 at 2.80, 2 at 2.88 and 1 at 3.19 Å) and 2 S at 3.23 Å", "Bi2": "4 As (1 at 2.80, 2 at 3.12 and 1 at 3.18 Å) and 2 S at 2.84 Å [BiAs₄S₂ octahedron, uneven bonds, angles 84 to 99°]", "Bi3": "5 As (3 at 2.85 and 2 at 3.18 Å) and 1 S at 3.23 Å", "Bi4": "1 S at 2.81 Å and 5 As (2 at 2.85, 1 at 3.14 and 2 at 3.17 Å) [BiSAs₅ octahedron, uneven bonds, angles 83 to 99°]", "As1, As2 and As3": "6 Bi at 2.80 to 3.19 Å", "S": "6 Bi (1 at 2.81, 2 at 2.84 and 3 at 3.23 Å)"}, "lowest_mixture_of_other_formulas": [{"formula": "BiAs", "space_group": "R3m", "share_of_atoms": 0.75, "formation_energy_eV_per_atom": -0.046, "structure_is_by_analogy": true}, {"formula": "Bi2S3", "space_group": "Pnma", "share_of_atoms": 0.208, "formation_energy_eV_per_atom": -0.454, "structure_is_from": "the Materials Project"}, {"formula": "Bi", "share_of_atoms": 0.042}], "energy_above_that_mixture_meV_per_atom": 73}, "notes_on_the_results": {"notes": ["The values with spin–orbit coupling rest on a further run, with no atom moved. All the others leave it out. In our tests on four compounds of Pb, formation energies lay 0.12 eV per atom below measured enthalpies on average without the coupling, and 0.03 below with it. The coupling's change in the states at the Fermi level is only rough, above all near a band's edge, since its tetrahedra aren't corrected for the bands' curvature.", "Through their 4 As and 2 S, Bi1 and Bi2 each share edges with 12 Bi, and corners with 6 Bi (Bi–As/S–Bi 168 to 174°). Through their 5 As and 1 S, Bi3 and Bi4 each share edges with 12 Bi, and corners with 6 Bi (Bi–As/S–Bi 166 to 172°).", "No moments survive from a start with parallel spins."]}, "run_times": {"relaxation_and_ground_state": ["The learned potential PET-MAD, first guess at the structure, which DFT may not use (8 atoms): 14 s on 4 vCPUs (AMD EPYC).", "r²SCAN+rVV10 single point, 2 runs (8 atoms): 12 s (150 k-points, light settings) and 30 s (48 k-points, spin-polarised) on 4 vCPUs.", "r²SCAN+rVV10 single point (8 atoms, 150 k-points, spin-polarised, light settings): 10 s on 16 vCPUs (AMD EPYC).", "r²SCAN+rVV10 relaxation, 2 runs (8 atoms): 25 s (168 k-points, 16 steps) and 45 s (420 k-points, 9 steps) on 16 vCPUs (AMD EPYC).", "r²SCAN+rVV10 single point with band energies (8 atoms, 224 k-points, bands at 299 k-points): 13 s on 16 vCPUs (AMD EPYC).", "r²SCAN+rVV10 single point with density of states (8 atoms, 96 k-points, 768-point k-mesh for the density of states): 13 s on 16 vCPUs (AMD EPYC).", "r²SCAN+rVV10+SOC single point with density of states (8 atoms, 96 k-points, 768-point k-mesh for the density of states): 64 s on 16 vCPUs (AMD EPYC).", "Together these used 49 vCPU-minutes."]}}